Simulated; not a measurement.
{"material": "amorphous SiO₂/largely crystalline HfO₂ with an oxide layer of 75% Pb and 25% Sm", "family": "dipole layers between amorphous silica and largely crystalline hafnia", "design": {"dopant": "Pb", "codopant": "Sm", "share": 25}, "added_cations_1e14_per_cm2": {"Pb": 5.44, "Sm": 1.81}, "method": "Learned potentials made this structure. NEP89 quenched the two films, and PET-MAD relaxed them, and then, with every mass set to 25 u, melted the middle of the stack at 5000 K, held it at 3200 K for 4.5 ps, cooled it to 1400 K in 9 ps and then to 100 K, and relaxed it. r²SCAN in our DFT code at 500 eV (PAW, Γ point, dipole correction) then relaxed it for up to 12 steps, towards 0.12 eV/Å. Atoms tagged 0 stayed where the potentials put them, and those tagged 2 moved as one body. The undoped stacks' and crystalline oxides' values were calculated beforehand in our DFT code, with the same PAW files. A threshold shift is the vacuum step of a blank, which is the same stack with a layer of HfO₂, less this stack's. The learned potential is poor for open 4f shells, so it melted Y in place of Sm, and only the DFT relaxation tells the two apart. There Sm is trivalent, with its 4f electrons held in the core, so their levels are left out of the gap.", "check_against_measurements": "This method missed its check: for six elements, differences between mean shifts were 0.32 V off, where 0.25 was allowed and predicting no change gives 0.44. That supports a large change's direction, and not its size. The other quantities are unchecked. No measured shift was compared for Pb. No measured shift was compared for Sm.", "limits": "There is no silicon channel, gate metal or fixed charge, and the layer was put at the interface by hand. The potentials have no explicit long-range electrostatics. PET-MAD's energies favour large dipoles more than r²SCAN's do, so it probably exaggerates differences between layers. The slab's free faces can set its gap. The melt's height is fixed by an assumed volume for each oxide, which the added thickness mostly repeats.", "note": "This is one small glass. Its step scatters from glass to glass by 0.6 to 1.2 V, depending on the layer, so only the mean of many is a prediction. A state's shares are as our DFT code divides it among the atoms, and another division would give other shares.", "caution": "Some of these results are doubtful; see the notes after them.", "zero_of_the_shifts": "The blank only adds HfO₂ to HfO₂, which should shift nothing, yet its vacuum step lies 0.26 ± 0.05 V from that of the stack with no layer, for an unknown cause. So the zero of these shifts is unsure by about that much, and those from the blank were mostly more negative than the measured ones.", "threshold_shift_of_all_cells_V": {"mean": -0.701, "standard_error": 0.072, "cells": 126, "mean_from_the_stack_with_no_layer": -0.436}, "r2SCAN": {"vacuum_step_hafnia_less_silica_eV": -0.346, "slab_gap_eV": 2.792, "highest_filled_state_shares": {"Si": 0.01, "O": 0.78, "Hf": 0.03, "Pb": 0.19, "Sm": 0.0}, "lowest_empty_state_shares": {"Si": 0.03, "O": 0.38, "Hf": 0.0, "Pb": 0.59, "Sm": 0.0}, "threshold_shift_V": -1.52, "largest_force_left_eV_per_angstrom": 0.074, "dopants": {"Pb": {"effective_coordination_number": 3.15, "oxygen_bond_angstrom": 2.335, "share_of_its_oxygens_on_Si": 0.44, "share_of_its_oxygens_on_Hf": 0.62}, "Sm": {"effective_coordination_number": 5.82, "oxygen_bond_angstrom": 2.368, "share_of_its_oxygens_on_Si": 0.58, "share_of_its_oxygens_on_Hf": 0.42}}, "Si_O_Si_bridges": 43, "oxygens_on_one_Si": 10, "O_O_bonds": 0}, "structure_from_the_learned_potentials": {"cell_angstrom": [10.5, 10.5, 30.0], "elements": "Si O O O O Si O Si O O O O O O O O Si O O O O Si Si O Si Si Si Si O O O O O O O O O Si O O O Si Si O O O Si O Si Si Si Si O O Si O O O O O O O Si Si O O Si Si O Si O O O O O O O Hf O O O O O O Hf Hf Hf Hf Hf Hf Hf O O Hf Hf Hf Hf Hf Hf Hf Hf Hf Hf O O O O O Hf O O O Hf O O Hf O O O O O O O O O O O O O Hf O O Hf O O O O O Hf O O O O O Pb Pb Sm O O Pb O O Pb Pb Sm O O O O Pb O", "tags": "00000110011001011111111110001000100000011011111001110100100101001111111022111212111212111222212111111221221221112122111222122212221122221112211211111111111111111", "positions_angstrom": [[9.438, 1.567, 7.538], [3.667, 6.087, 7.698], [10.252, 8.343, 5.918], [7.912, 2.169, 7.691], [0.241, 3.894, 8.819], [3.096, 7.805, 13.651], [4.559, 3.661, 14.08], [0.986, 3.529, 7.446], [6.335, 0.138, 7.453], [7.073, 6.078, 11.801], [4.809, 0.152, 11.113], [3.45, 8.221, 9.221], [4.907, 9.695, 5.561], [1.011, 1.851, 11.194], [9.073, 8.654, 8.417], [2.772, 1.98, 13.133], [1.991, 5.66, 11.906], [7.007, 1.603, 11.736], [1.294, 5.71, 10.445], [5.921, 10.441, 13.448], [2.757, 7.015, 12.261], [6.272, 7.18, 10.892], [7.194, 0.99, 13.288], [0.804, 5.517, 13.039], [10.393, 5.107, 9.868], [6.342, 1.71, 7.808], [2.511, 9.424, 8.631], [1.383, 8.343, 6.121], [1.904, 7.836, 14.755], [2.467, 2.821, 7.568], [5.47, 8.047, 7.501], [5.261, 2.635, 6.992], [7.257, 2.053, 14.432], [9.355, 0.16, 6.757], [1.267, 4.969, 6.772], [10.402, 2.577, 6.682], [9.43, 6.233, 9.158], [3.481, 10.419, 5.973], [10.253, 1.352, 8.932], [1.752, 10.289, 9.739], [5.25, 6.486, 9.793], [2.72, 5.62, 6.451], [3.786, 3.217, 12.777], [9.49, 4.629, 11.15], [5.914, 1.867, 9.371], [5.62, 8.27, 11.868], [1.202, 1.783, 12.814], [7.583, 8.795, 6.172], [6.082, 9.27, 6.637], [5.583, 1.552, 10.913], [4.959, 9.645, 12.399], [8.917, 7.687, 9.684], [2.229, 6.995, 5.687], [9.994, 10.259, 11.128], [9.071, 9.065, 6.828], [2.196, 9.582, 5.402], [0.657, 0.344, 13.355], [1.453, 8.596, 7.727], [3.56, 4.339, 5.784], [7.318, 7.875, 9.892], [3.37, 10.364, 7.613], [9.609, 7.744, 11.109], [4.518, 7.212, 8.51], [3.714, 2.834, 6.471], [0.332, 2.954, 13.507], [3.724, 8.322, 19.05], [9.901, 9.958, 12.744], [0.399, 4.399, 14.232], [2.912, 4.375, 12.055], [0.476, 0.673, 10.216], [4.758, 2.786, 11.529], [3.457, 1.497, 5.542], [0.295, 9.866, 22.571], [3.799, 2.092, 22.779], [9.92, 8.527, 13.526], [4.356, 0.502, 18.574], [5.597, 8.7, 20.875], [7.298, 0.62, 24.16], [5.536, 3.404, 20.963], [7.294, 9.865, 22.573], [3.853, 3.365, 18.902], [7.616, 6.406, 19.442], [2.033, 3.413, 21.02], [5.546, 7.026, 24.591], [7.102, 4.764, 20.464], [3.797, 0.618, 24.158], [9.0, 2.381, 18.936], [7.347, 10.243, 20.433], [1.821, 7.518, 19.302], [2.046, 8.457, 23.056], [9.047, 3.21, 23.075], [9.045, 4.584, 24.545], [2.048, 1.77, 24.595], [9.031, 7.768, 18.87], [5.547, 8.456, 23.055], [0.23, 10.283, 20.393], [3.558, 7.633, 16.42], [5.546, 2.145, 19.078], [5.74, 7.491, 19.148], [3.743, 4.49, 20.502], [3.864, 10.018, 20.346], [7.296, 5.876, 24.17], [3.796, 5.877, 24.169], [4.244, 7.117, 14.563], [9.046, 7.025, 24.591], [5.545, 9.831, 24.522], [0.324, 8.869, 18.874], [2.044, 4.584, 24.544], [5.548, 3.208, 23.076], [5.27, 5.853, 20.243], [7.274, 8.892, 18.785], [1.991, 8.734, 20.962], [0.296, 5.876, 24.169], [3.518, 9.534, 16.348], [3.794, 4.616, 22.59], [0.297, 0.62, 24.159], [9.021, 0.897, 20.761], [7.366, 1.094, 18.795], [10.407, 0.975, 18.68], [0.295, 4.618, 22.589], [5.546, 4.584, 24.544], [7.297, 4.618, 22.589], [9.459, 7.227, 16.971], [0.297, 2.094, 22.78], [9.049, 9.829, 24.524], [2.045, 7.026, 24.589], [5.565, 0.756, 20.7], [3.797, 7.34, 22.774], [0.295, 7.339, 22.772], [9.047, 8.455, 23.056], [10.42, 6.277, 19.375], [9.047, 3.77, 20.733], [2.048, 3.208, 23.076], [9.047, 1.768, 24.597], [7.296, 7.339, 22.773], [7.298, 2.094, 22.781], [0.454, 3.659, 18.767], [7.086, 3.603, 18.918], [0.491, 4.639, 20.466], [5.549, 1.769, 24.598], [2.047, 9.831, 24.524], [2.251, 5.857, 20.332], [9.047, 8.77, 20.816], [3.792, 9.865, 22.571], [2.032, 1.727, 18.169], [5.487, 0.062, 16.547], [9.22, 6.531, 12.796], [8.518, 0.099, 13.239], [2.126, 0.631, 20.151], [7.398, 4.171, 10.601], [1.36, 4.387, 15.519], [9.48, 5.072, 14.654], [7.236, 3.713, 15.868], [3.968, 4.098, 16.16], [10.443, 5.175, 17.079], [1.96, 6.796, 17.402], [5.425, 2.39, 16.914], [3.563, 9.283, 13.097], [9.043, 3.324, 17.118], [0.237, 8.893, 15.778], [5.226, 6.965, 17.315]]}, "structure_after_r2SCAN": {"cell_angstrom": [10.5, 10.5, 30.0], "elements": "Si O O O O Si O Si O O O O O O O O Si O O O O Si Si O Si Si Si Si O O O O O O O O O Si O O O Si Si O O O Si O Si Si Si Si O O Si O O O O O O O Si Si O O Si Si O Si O O O O O O O Hf O O O O O O Hf Hf Hf Hf Hf Hf Hf O O Hf Hf Hf Hf Hf Hf Hf Hf Hf Hf O O O O O Hf O O O Hf O O Hf O O O O O O O O O O O O O Hf O O Hf O O O O O Hf O O O O O Pb Pb Sm O O Pb O O Pb Pb Sm O O O O Pb O", "tags": "00000110011001011111111110001000100000011011111001110100100101001111111022111212111212111222212111111221221221112122111222122212221122221112211211111111111111111", "positions_angstrom": [[9.438, 1.567, 7.538], [3.667, 6.087, 7.698], [10.252, 8.343, 5.918], [7.912, 2.169, 7.691], [0.241, 3.894, 8.819], [3.074, 7.928, 13.547], [4.598, 3.77, 13.98], [0.986, 3.529, 7.446], [6.335, 0.138, 7.453], [7.031, 6.066, 11.786], [4.878, 0.162, 11.019], [3.45, 8.221, 9.221], [4.907, 9.695, 5.561], [1.023, 1.901, 11.179], [9.073, 8.654, 8.417], [2.769, 2.068, 13.141], [1.973, 5.738, 11.853], [6.952, 1.76, 11.747], [1.294, 5.74, 10.388], [5.92, 10.498, 13.384], [2.745, 7.096, 12.179], [6.266, 7.187, 10.887], [7.162, 1.086, 13.271], [0.792, 5.609, 12.982], [10.391, 5.107, 9.868], [6.342, 1.71, 7.808], [2.511, 9.424, 8.631], [1.383, 8.343, 6.121], [1.887, 8.016, 14.639], [2.467, 2.821, 7.568], [5.47, 8.047, 7.501], [5.261, 2.635, 6.992], [7.215, 2.077, 14.477], [9.355, 0.16, 6.757], [1.267, 4.969, 6.772], [10.402, 2.577, 6.682], [9.43, 6.233, 9.158], [3.481, 10.419, 5.973], [10.253, 1.352, 8.932], [1.773, 10.317, 9.729], [5.264, 6.494, 9.776], [2.72, 5.62, 6.451], [3.774, 3.294, 12.725], [9.49, 4.61, 11.131], [5.93, 1.912, 9.354], [5.635, 8.292, 11.857], [1.208, 1.871, 12.802], [7.583, 8.795, 6.172], [6.082, 9.27, 6.637], [5.559, 1.612, 10.886], [4.975, 9.692, 12.331], [8.939, 7.69, 9.689], [2.229, 6.995, 5.687], [10.022, 10.294, 11.116], [9.071, 9.065, 6.828], [2.196, 9.582, 5.402], [0.642, 0.45, 13.356], [1.453, 8.596, 7.727], [3.56, 4.339, 5.784], [7.342, 7.881, 9.921], [3.37, 10.364, 7.613], [9.672, 7.775, 11.085], [4.518, 7.212, 8.51], [3.714, 2.834, 6.471], [0.344, 3.052, 13.49], [3.683, 8.767, 18.919], [9.892, 10.068, 12.735], [0.453, 4.504, 14.191], [2.886, 4.451, 12.025], [0.502, 0.707, 10.214], [4.652, 2.809, 11.432], [3.457, 1.497, 5.542], [0.237, 10.368, 22.433], [3.741, 2.594, 22.641], [9.876, 8.673, 13.55], [4.294, 0.947, 18.423], [5.551, 9.177, 20.737], [7.24, 1.122, 24.022], [5.472, 3.868, 20.821], [7.236, 10.367, 22.435], [3.803, 3.834, 18.738], [7.575, 6.87, 19.342], [1.983, 3.891, 20.885], [5.488, 7.528, 24.453], [7.045, 5.218, 20.329], [3.739, 1.12, 24.02], [8.933, 2.797, 18.855], [7.28, 10.694, 20.299], [1.776, 7.977, 19.176], [1.988, 8.959, 22.917], [8.989, 3.712, 22.937], [8.986, 5.086, 24.406], [1.989, 2.272, 24.457], [8.982, 8.219, 18.731], [5.488, 8.958, 22.917], [0.18, 10.738, 20.251], [3.562, 7.968, 16.298], [5.491, 2.605, 18.951], [5.699, 7.939, 19.034], [3.688, 4.948, 20.359], [3.804, 10.48, 20.199], [7.237, 6.378, 24.032], [3.738, 6.379, 24.031], [4.241, 7.291, 14.474], [8.987, 7.527, 24.452], [5.487, 10.333, 24.384], [0.278, 9.317, 18.721], [1.986, 5.086, 24.406], [5.489, 3.71, 22.938], [5.219, 6.306, 20.102], [7.217, 9.342, 18.642], [1.927, 9.213, 20.814], [0.238, 6.378, 24.03], [3.536, 9.852, 16.133], [3.736, 5.118, 22.452], [0.239, 1.122, 24.02], [8.958, 1.36, 20.63], [7.295, 1.525, 18.669], [10.352, 1.406, 18.554], [0.237, 5.12, 22.451], [5.488, 5.086, 24.406], [7.238, 5.12, 22.451], [9.406, 7.658, 16.836], [0.238, 2.596, 22.642], [8.991, 10.331, 24.385], [1.987, 7.528, 24.451], [5.494, 1.227, 20.563], [3.738, 7.842, 22.636], [0.237, 7.841, 22.634], [8.988, 8.957, 22.918], [10.369, 6.747, 19.272], [8.986, 4.238, 20.62], [1.99, 3.71, 22.937], [8.989, 2.27, 24.459], [7.238, 7.841, 22.634], [7.24, 2.596, 22.643], [0.39, 4.077, 18.682], [7.041, 4.053, 18.786], [0.435, 5.11, 20.353], [5.491, 2.271, 24.46], [1.989, 10.333, 24.386], [2.204, 6.316, 20.183], [8.997, 9.242, 20.665], [3.733, 10.367, 22.432], [1.956, 2.187, 18.019], [5.485, 0.434, 16.471], [9.121, 6.652, 12.879], [8.505, 0.24, 13.147], [2.076, 1.107, 20.012], [7.418, 4.206, 10.522], [1.444, 4.554, 15.448], [9.546, 5.174, 14.648], [7.223, 3.92, 15.706], [3.996, 4.492, 15.999], [10.425, 5.55, 16.952], [1.916, 7.23, 17.279], [5.419, 2.801, 16.801], [3.536, 9.386, 12.948], [8.991, 3.62, 17.002], [0.334, 9.223, 15.744], [5.227, 7.367, 17.207]]}, "notes_on_the_results": {"known_limit": "Where our DFT code holds a lanthanide's 4f shell in the core, it uses pslibrary's PAW files with an added f projector. That projector was set by agreement with VASP, so a repeat in VASP isn't wholly independent. "}, "run_times": ["melt and quench of 2 cells with the learned potential PET-MAD, 64 runs (161 atoms): 2,015 to 6,331 s each on 4 vCPUs (AMD EPYC, Intel Xeon).", "r²SCAN relaxation in our DFT code, 127 runs (161 atoms): 126 to 974 s each on 16 vCPUs (AMD EPYC, Intel Xeon).", "HSE06 single point in our DFT code, 4 runs (161 atoms): 677 to 1,255 s each on 16 vCPUs (AMD EPYC, Intel Xeon)."]}